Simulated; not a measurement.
{"film": "amorphous In–Ga–Zn oxide (In:Ga:Zn = 3:1:1)", "defect": "an oxygen vacancy", "method": "Plane-wave PAW DFT in VASP 6.6.1, with the potentials In_d, Ga_d_GW, Zn, O and H, at 450 eV, in a periodic amorphous cell of about 72 metal atoms, made self-consistent at the one k-point (¼, ¼, ¼). Each run begins with a rough one in PBEsol, which in a charged cell gives a BRMIX warning, as it starts from neutral atoms. Every run is a single point at a structure that r²SCAN relaxed in our DFT code, in a cell that a learned potential had quenched. A defect's structure is a minimum from a search about one site. It needn't be the lowest there, nor its charge the stable one. The cell has one defect for about 100 O, and a uniform background cancels any charge. Its O are matched to the perfect film's by the least movement, which also names any vacant site, and a distance from the defect is from the nearest of that site and its H. r²SCAN and LAK are meta-GGAs, and HSE06 is a screened hybrid. A shift is a core electron's binding energy, as XPS sees it, less its element's mean in the perfect cell. An initial-state shift has no hole, and is that of the depth of r²SCAN's 1s level, for the metals too. A shift with the hole comes from the cost in total energy of taking an electron from one atom's O 1s, In 3d, Ga 2p or Zn 2p shell and out of the cell, while the valence electrons relax, without spin, and the atoms and the other core electrons are held. That cost less the 1s level's depth is set against its mean over eight O, or two atoms of that metal, drawn at random from the perfect cell, and the difference is added to the initial-state shift. A defect's cell is aligned with the perfect one on the levels of the half of the atoms that lie furthest from the defect. The atoms described are any hydroxyl's O, the nearest metal to any H on metal and, where electrons are trapped, the nearby metal or pair of metals whose spheres gain most s electrons in r²SCAN. Beside an H, those must also match the metals that hold the electrons in our DFT code. If that leaves no O or no metal, the most changed one is added, which is that within 4 Å whose 1s level the defect moves most, up or down. In, Ga and Zn count as bonded to O within 2.65, 2.35 and 2.5 Å, and to H within 2.45, 2.2 and 2.25, and H to O within 1.3.", "film's_making": "The film is modelled by 8 cubic, periodic and stoichiometric cells of 168 atoms, with no surface and no hydrogen of their own. A learned potential cooled each from a melt, at 10 K/ps from 1,900 to 700 K, at no pressure. r²SCAN relaxed the cells to zero pressure, though a cube keeps a shear stress of about 1 GPa, and aged them: it put a vacancy (neutral, and +2) or a proton at each O, or a hydride beside each metal atom, relaxed, undid that and relaxed again, and kept any form that was over 0.04 eV lower with no O–O or metal–metal bond. A wider search can still find lower ones. A sputtered or ALD film isn't made so, and its structure may differ.", "known_errors": "An initial-state shift can have the wrong sign beside a defect: in our first 450 or so defects, r²SCAN's hole added 0.4 to 1.0 eV at a hydroxyl, and took 0.3 to 1.0 eV from a metal with trapped electrons, 0.2 ± 0.1 from a hydride's metal and 0.1 ± 0.2 from an O beside a vacancy. Beside a charged defect that was alone, with no free carriers, the shifts would be roughly 0.2 eV higher for each positive charge and lower for each negative one, which can be 100% of them, and that isn't added. The few drawn atoms leave the zero of the shifts with a hole unsure by about 0.04 eV, or 8% of a shift of 0.5 eV. In five defects' cells, a cutoff of 600 eV or four k-points moved r²SCAN's shifts by at most 0.01 eV, or 2% of their mean size. Between gases, such shifts were within about 5% of those of PySCF with all electrons, though each metal had only two or three gases. No larger cell was tried, and no second code has repeated a film.", "lab_check": "Against hydroxyls' measured O 1s shifts in eight crystalline hydroxides and oxyhydroxides, r²SCAN's were 14% (0.16 eV) off on average, mostly too small, which passes our bar of 25%. LAK's and HSE06's were 12% off. In amorphous InGaZnO₄, ZnGa₂O₄ and ZnAl₂O₄, seven separations of O 1s from a metal's line, less the same in that metal's own oxide, were 92% (0.23 eV) off in r²SCAN, which misses that bar, though the sources themselves scatter by 0.1 to 0.3 eV. The shifts of metal–metal bonds in GaSe and InSe had the right sign and were 33% too small, but are too few for a test. No shift at a vacancy or a hydride was checked.", "series": "XPS shifts: oxygen vacancies in amorphous In–Ga–Zn oxide (In:Ga:Zn = 3:1:1)", "cell": {"name": "cell 3, site 71", "atoms_with_no_defect": "In42 Ga14 Zn14 O98", "side_Å": 13.0, "film's_density_g/cm³": 6.27}, "charge": "+2", "metals_about_the_vacant_site_in_the_perfect_film": "In2GaZn", "atoms_within_4_Å_of_the_defect_or_described_below,_by_their_numbers_in_this_cell,_xyz_in_Å": "the vacant site: 0.00 0.00 0.00; Zn 60: -0.87 -1.87 0.08; O 143: -1.41 -0.67 1.47; O 158: -0.45 -1.38 -1.80; In 30: 2.25 0.38 1.00; In 23: -1.02 1.42 1.81; Ga 48: -0.84 0.19 -2.58; O 96: 0.95 1.05 2.47; O 150: -0.67 2.88 0.22; O 108: -2.31 0.95 -1.80; O 102: 2.91 -0.58 -0.90; O 164: 2.15 -1.69 1.61; O 112: 2.35 2.16 -0.06; O 165: 0.41 -3.24 -0.23; O 87: 0.70 1.16 -2.99; O 127: -2.97 1.48 0.79; In 7: -3.51 -0.23 -0.35; O 81: -2.88 -2.19 -0.40; In 5: 2.53 -2.69 -0.24; In 32: 0.95 3.62 -0.86; In 6: 3.15 1.27 -1.88; Ga 44: -2.21 -1.72 2.81", "about_this_form": ["The film doesn't go back once this defect is undone, so its changes include a lasting rearrangement."], "atoms": [{"line": "O 1s of atom 108", "is": "the most changed O within 4 Å", "neighbours_(and_how_many_O_each_metal_has)": "Ga at 1.83 Å (4 O), Zn at 2.02 Å (4 O), In at 2.22 Å (5 O), In at 2.41 Å (6 O)", "from_the_defect_Å": 3.08, "in_the_perfect_film": "Ga at 1.84 Å (4 O), Zn at 1.97 Å (4 O), In at 2.21 Å (6 O)", "moved_from_there_Å": 0.34, "initial-state_shift_in_r²SCAN_eV": 0.28, "of_which_the_change_from_the_perfect_film_eV": 0.68, "shift_with_the_hole_eV": {"r²SCAN": 0.38, "LAK": 0.4, "HSE06": 0.37}}, {"line": "In 3d of atom 30", "is": "the most changed metal within 4 Å", "neighbours": "O at 2.07, 2.07, 2.12, 2.16 and 2.23 Å; nearest metal In at 3.07 Å", "from_the_defect_Å": 2.5, "in_the_perfect_film": "O at 2.09, 2.10, 2.17, 2.20, 2.23 and 2.31 Å; nearest metal In at 3.14 Å", "moved_from_there_Å": 0.33, "initial-state_shift_in_r²SCAN_eV": 0.08, "of_which_the_change_from_the_perfect_film_eV": 0.44, "shift_with_the_hole_eV": {"r²SCAN": 0.1, "LAK": 0.08, "HSE06": 0.12}}], "other_atoms_within_4_Å": {"columns": "the atom (and its neighbours), its distance from the defect in Å, its initial-state shift in r²SCAN, and the change in that from the perfect film, in eV", "rows": ["Zn 60 (4 O) 2.07 -0.17 -0.22", "O 143 (InGaZn, was In2GaZn) 2.15 -0.01 0.21", "O 158 (InGaZn, was InGa2) 2.32 -0.45 -0.63", "In 23 (5 O, was 6 O) 2.52 -0.05 0.28", "Ga 48 (4 O) 2.72 -0.03 0.10", "O 96 (In3) 2.85 0.00 0.49", "O 150 (In3) 2.97 0.19 0.44", "O 102 (In4) 3.10 -0.11 0.08", "O 164 (In4) 3.17 0.10 0.03", "O 112 (In3Zn) 3.19 0.17 0.15", "O 165 (In2Zn2) 3.27 -0.35 -0.34", "O 87 (In2Ga) 3.28 0.27 0.01", "O 127 (In4) 3.41 0.19 0.34", "In 7 (5 O, was 6 O) 3.54 0.40 0.33", "O 81 (In2GaZn) 3.64 0.30 0.08", "In 5 (6 O) 3.70 -0.16 -0.08", "In 32 (5 O) 3.84 0.33 0.14", "In 6 (5 O) 3.88 0.11 0.11", "Ga 44 (4 O) 3.97 -0.04 0.03"]}, "initial-state_shifts_in_r²SCAN_of_the_cell's_97_O": {"mean_change_from_the_perfect_film_of_the_12_within_4_Å_eV": 0.13, "greatest_eV": {"here": 1.18, "at_the_same_sites_in_the_perfect_film": 0.94}, "number_over_+0.8_eV": {"here": 3, "at_the_same_sites_in_the_perfect_film": 3}}, "rough_addition_to_the_shifts_beside_the_defect_if_it_were_alone,_with_no_background_or_free_carriers,_as_a_point_charge_in_the_film's_calculated_static_permittivity_eV": 0.37, "mean_seconds_for_one_hole_on_16_vCPUs,_with_the_last_two_starting_from_r²SCAN's_orbitals": {"the start in PBEsol": 246, "r²SCAN": 422, "LAK": 572, "HSE06": 2417}, "run_times": ["r²SCAN ground state, with core levels and field gradients, in VASP, 2 runs (167 to 168 atoms): 531 to 591 s each on 16 vCPUs (AMD EPYC, Intel Xeon).", "single points with a core hole in r²SCAN, then LAK, then HSE06, in VASP, 2 runs (167 atoms): 3,497 to 3,821 s each on 16 vCPUs (AMD EPYC, Intel Xeon).", "LAK ground state, with core levels and field gradients, in VASP (167 atoms): 976 s on 16 vCPUs (Intel Xeon).", "HSE06 ground state, with core levels and field gradients, in VASP (167 atoms): 2,665 s on 16 vCPUs (AMD EPYC)."]}